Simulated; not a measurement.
{"fragment": "SiH3SiH2", "formula": "Si2H5", "covered_by": "Br*, 6 in the cell, or 5.3 a nm²", "face": "Mo(110)", "about": "Part of a network of reactions for the thermal atomic layer deposition of Mo on itself. The slab was cut from the crystal at rev-vdW-DF2's lattice (a = 3.149 Å), and is 6.7 Å thick, with its lowest 50% of atoms held. In rev-vdW-DF2's tests of this slab with Cl, CO and an adatom, a finer k-mesh than the energies' moved an energy of adsorption by up to 0.03 eV (1.5%), a wider cell (where the site was the same) by 0.02 eV (0.8%), and more held layers by 0.02 eV (0.9%), where the percentages are of those energies' mean size. ", "method": "Plane-wave PAW DFT in our DFT code. rev-vdW-DF2 made the structures and vibrations, from starts that learned potentials proposed, and r²SCAN+rVV10, optB88-vdW and RPBE are single points on those structures. optB88-vdW is close kin to rev-vdW-DF2, so their agreement shows little. RPBE has no dispersion, so it binds large fragments too weakly, to the slab and to each other. A star marks what is adsorbed. Energies are electronic, with no zero-point energy unless they say so. PET-MAD ran with D3 dispersion. The slab is Mo64, with its lowest 32 atoms held, in a cell of 1.12 nm² by 25 Å, with a dipole correction. Its k-mesh is 2×2 shifted for structures and 3×3 for energies, which are extrapolated from a Gaussian smearing of 0.2 eV. Each energy had a search for lower electronic states. rev-vdW-DF2's also tested for a magnet, and the other methods have spin only where it found one. In a bond or a structure the slab's atoms are marked (s) and the layer's (l), and z is from the slab's highest atom under the layer alone. Atoms count as bonded within 1.22 times the sum of their covalent radii plus 0.1 Å, and hollows of different stacking aren't told apart. Wavenumbers are with the slab held still, so by the reduced mass the stretch of a bond to one of its atoms is too low, by up to about half where that atom is much the lighter. The layer is held still too, so the stretch of a heavy atom's bond to one of its light atoms can be several times too low. The layer's copies are spectators, and whatever the equation names is added to them. Every structure has that same count, which stay whole on the slab but are arranged anew, and its energy is taken against the layer alone, as its own search arranged it, which needn't be the lowest way. What is added can squeeze the spectators into the rest of a small cell, which can cost more than on a wide face at this coverage. Only a metal atom that is added, bare or in a complex, may bond to spectators, and not if one of its ligands is their like. Any other bond to one counts as another species, and so as another step. Whether such a layer would form, or last at a process's temperature, isn't tested here.", "the_layer_alone_in_rev-vdW-DF2": {"copies_by_their_bonds": {"Br to 3 Mo": 6}}, "known_errors": ["Against 9 binding energies of H, O and small molecules on Ru, Rh and Ir, derived from measurements, the mean absolute error was 0.33 eV (29% of the mean size) in rev-vdW-DF2, 0.49 (43%) in r²SCAN+rVV10, 0.33 (29%) in optB88-vdW and 0.29 (25%) in RPBE. In rev-vdW-DF2, all of them were too strong. RPBE's error is mostly that of NH₃ and two alkanes, which it binds too weakly or not at all. In rev-vdW-DF2, 7 differences between them of over 0.2 eV (0.61 on average) were 25% off, and 100% had the right sign. So rev-vdW-DF2 missed our pass mark (0.2 eV and 25%, with differences under 50% off and 85% right in sign). Trends between faces are barely tested. No measured case had a halogen, a precursor or a large ligand, or was on Mo or a compound.", "That check is of clean faces. Among spectators only two values were checked, water's binding among O on Ru and CO's barrier to burning among O on Rh (with 0.44 of a layer, against the measured 0.5), and the mean absolute error was 0.18 eV (20% of the mean size) in rev-vdW-DF2, 0.33 (37%) in r²SCAN+rVV10, 0.18 (21%) in optB88-vdW and 0.27 (30%) in RPBE. These are too few for a pass.", "A lower arrangement may exist. A fragment that is no step's reactant has seldom had such a start.", "Of 161 random states and tops on covered faces, a search twice as long from another seed found one lower by over 0.1 eV for 29 (18%), by 1.12 eV at most, and only a higher one for 25. It found one for 1 of the 2 that had none.", "In 14 random cases with no spin in the narrower cells, VASP's r²SCAN+rVV10 gave the saddles' heights over their two ends within 0.008 eV of this program's on average (1.0% of their mean size), and 0.04 eV at worst."], "search": "The learned potential PET-MAD relaxed 72 starts, and then 32 changes to the lowest. Some were set aside, as it broke up (29 starts); it bonded to a spectator (8 starts). Another learned potential relaxed the lowest again. DFT relaxed 5 of the proposed structures.", "reaction": "2 SiH4(g) → SiH3SiH2* + 1.5 H2(g)", "its_energy_eV": {"covered": {"rev-vdW-DF2": -1.67, "r²SCAN+rVV10": -1.86, "optB88-vdW": -1.5, "RPBE": -0.71, "range": "1.15 eV, 80% of their mean size (0.36 eV without RPBE)", "signs": "agree"}, "clean": {"rev-vdW-DF2": -2.25, "r²SCAN+rVV10": -2.47, "optB88-vdW": -2.1, "RPBE": -1.59}}, "rise_from_the_clean_face_eV": {"rev-vdW-DF2": 0.58, "r²SCAN+rVV10": 0.61, "optB88-vdW": 0.59, "RPBE": 0.89, "range": "0.31 eV, 46% of their mean size (0.03 eV without RPBE)", "signs": "agree"}, "in_rev-vdW-DF2": {"bonded": "Si to 3 Mo; H to 1 Mo (×2)", "bonded_on_the_clean_face": "Si to 3 Mo; H to 1 Mo (×2)", "bonds_to_the_slab_Å": {"Si1–Mo(s)": [2.53, 2.54, 2.55], "H2–Mo(s)": [1.87], "H3–Mo(s)": [1.87]}, "own_bonds_Å": {"Si1–H2": 1.68, "Si1–H3": 1.7, "Si1–Si4": 2.35, "Si4–H5": 1.49, "Si4–H6": 1.49, "Si4–H7": 1.5}, "bader_charge_e": -0.42, "bader_charges_e": {"Si1": 0.54, "H2": -0.55, "H3": -0.52, "Si4": 2.02, "H5": -0.64, "H6": -0.64, "H7": -0.64}, "work_function_eV": {"the_layer_alone": 4.43, "with_it": 4.36}, "wavenumbers_cm-1": "62 69 116 186 196 226 396 480 489 497 561 831 907 910 1036 1161 1386 1400 2138 2155 2159", "to_the_nearest_spectators_Å": ["H3–Br(l) 3.12", "Si1–Br(l) 3.55", "H2–Br(l) 3.70"], "structure_Å": "Si1 0.00 0.00 1.81; H2 -0.58 -1.58 1.79; H3 -1.48 0.85 1.76; Si4 0.32 0.14 4.13; H5 1.55 -0.62 4.51; H6 0.49 1.57 4.52; H7 -0.85 -0.44 4.86; Mo(s) -0.36 -1.68 -0.07; Mo(s) -1.36 1.00 -0.10; Mo(s) 1.47 0.95 -0.01; Br(l) -4.14 -0.74 2.07; Br(l) 3.10 1.70 2.08; Br(l) -0.57 -5.27 2.04"}, "doubts": ["Some of these results are doubtful; see the notes after them."], "notes_on_the_results": {"doubts": ["In rev-vdW-DF2 1 of 5 starts of SiH3SiH2* didn't stay as they were. The lowest of those became SiH2SiH2* + H*, 0.19 eV below the given state, which may be short-lived."]}, "run_times": ["a search for a fragment's layers with the learned potential PET-MAD (78 atoms): 1,186 s on 16 vCPUs (AMD EPYC).", "anneals by molecular dynamics, and relaxations with a learned potential, and not DFT (70 atoms): 137 s on one shared H100.", "relaxations with a learned potential, and not DFT, 2 runs (70 to 77 atoms): 1 to 2 s each on one shared H100.", "rev-vdW-DF2 relaxation of a slab in our DFT code, 10 runs (70 to 77 atoms): 35 to 615 s each on 16 vCPUs (AMD EPYC, Intel Xeon).", "rev-vdW-DF2 single point on a slab in our DFT code, with a search for lower electronic states, 4 runs (70 to 77 atoms): 18 to 619 s each on 16 vCPUs (AMD EPYC, Intel Xeon).", "a search for a fragment's poses with the learned potential PET-MAD (71 atoms): 104 s on 16 vCPUs (AMD EPYC).", "a search for a fragment's poses among spectators with the learned potential PET-MAD (77 atoms): 259 s on 16 vCPUs (AMD EPYC).", "r²SCAN+rVV10 single point on a slab in our DFT code, with a search for lower electronic states, 2 runs (70 to 77 atoms): 139 to 545 s each on 16 vCPUs (AMD EPYC, Intel Xeon).", "optB88-vdW single point on a slab in our DFT code, with a search for lower electronic states, 2 runs (70 to 77 atoms): 65 to 127 s each on 16 vCPUs (Intel Xeon).", "RPBE single point on a slab in our DFT code, with a search for lower electronic states, 2 runs (70 to 77 atoms): 47 to 48 s each on 16 vCPUs (AMD EPYC, Intel Xeon).", "rev-vdW-DF2 force constants of an adsorbate by finite differences in our DFT code, 2 runs (77 atoms): 514 to 717 s each on 16 vCPUs (Intel Xeon)."]}